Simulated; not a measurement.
{"formula": "Pd3Pb", "space_group": "Pm-3m", "property": "relaxed structure and ground state", "method": {"name": "HSEsol", "program": "dft", "in_general": "The crystal is relaxed with density functional theory in a plane-wave PAW code, using HSEsol, a hybrid of PBEsol with a quarter of exact exchange at short range, with spin. DFT starts from a learned potential's guess (PET-MAD or PET-OMat) where that lies near the starting structure, and from the starting structure too where the guess goes far. A few collinear magnetic orders are tried wherever a moment survives, and the relaxation keeps the starting symmetry unless such an order lowers it. All this is at 0 K, for perfectly ordered crystals, without zero-point energy, spin–orbit coupling, a Hubbard U or long-range dispersion forces. Here r²SCAN relaxes each crystal first and searches its magnetic orders. HSEsol then relaxes it again on a coarser k-mesh, and its energy is corrected to the usual mesh by the change that r²SCAN shows between the two. In HSE06, where we tested it, that leaves an error of about 2 meV per atom in an insulator, and up to 20 in a metal. Where both functionals give a crystal no moments and a gap of over 0.15 eV, and r²SCAN shows that the coarser mesh displaces its structure, that is corrected in the same way.", "caveats": ["HSEsol keeps HSE06's screening length, which HSE06's authors chose partly by its agreement with 13 solids' measured band gaps."]}, "notes": ["HSEsol began from r²SCAN's result, and ran on a coarser k-mesh. Its energy is corrected to the usual mesh by the change that r²SCAN shows between the two, which in a metal leaves it uncertain by 5 to 20 meV per atom."], "structure": {"cell": {"a": 4.018}, "sites": [["Pd", "3c", 0, 0.5, 0.5], ["Pb", "1a", 0, 0, 0]], "relaxed_in": "HSEsol", "starting_structure": "a measured one from the Crystallography Open Database", "before_relaxation": {"space_group": "Pm-3m", "cell": {"a": 4.014}, "sites": [["Pd", "3c", 0, 0.5, 0.5], ["Pb", "1a", 0, 0, 0]]}}, "values": {"volume_Å3_per_atom": 16.22, "density_g_per_cm3": 13.48, "formation_energy_eV_per_atom": -0.466, "band_gap_eV": 0.0, "magnetic_order": "none"}, "measured": ["Measured at an unlisted temperature: a = 4.014 Å (Zeitschrift für Metallkunde 37, 137, 1946; COD 1538795). Cells that old were often given in kX units, and so may be 0.2% too short. The relaxed volume is 0.3% larger."], "notes_on_the_results": {"notes": ["Relaxed Pd₃Pb: space group Pm-3m, 4 atoms in the primitive cell, 16.22 Å³ per atom, 13.48 g/cm³", "Neighbours: Pd has 8 Pd at 2.84 Å and 4 Pb at 2.84 Å [cuboctahedron]. Pb has 12 Pd at 2.84 Å [cuboctahedron].", "Formation energy: −0.466 eV per atom, from fcc Pd (space group Fm-3m, ferromagnetic in the lowest state that our search found in HSEsol, unlike the real metal) and fcc Pb (space group Fm-3m).", "Magnetism: no moments. No lower state with moments came from a search in r²SCAN, or from a start with high spins in HSEsol.", "r²SCAN had relaxed the crystal to 16.87 Å³ per atom.", "Band gap (HSEsol): none, so it is a metal."]}, "run_times": {"this_calculation": ["r²SCAN single point, 6 runs (4 atoms): from 2 s (500 k-points, light settings) to 5 s (3,456 k-points) on 4 vCPUs (AMD EPYC), summing to 19 s.", "r²SCAN relaxation, 2 runs (4 atoms): 9 s (9×9×9 k-mesh, 5 steps) and 9 s (3,456 k-points, 2 steps) on 4 vCPUs (AMD EPYC).", "HSEsol single point, 3 runs (4 atoms, 500 k-points): from 15 s to 40 s (spin-polarised) on 16 vCPUs (AMD EPYC), summing to 92 s.", "HSEsol relaxation (4 atoms, 500 k-points, 5 steps): 76 s on 16 vCPUs (AMD EPYC).", "Together these used 47 vCPU-minutes."]}}